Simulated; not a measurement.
{"formula": "K2SbO2(PO4)", "space_group": "Pnma", "property": "band gap", "method": {"name": "HSE06, without phonons or spin–orbit coupling, but for the values that name the coupling", "program": "dft", "known_error": "In our tests on crystals other than halides to which it gave 4 to 6 eV, HSE06 missed 14 measured band gaps by 0.4 eV on average, nearly always too narrow, and 28 edges of absorption by as much, either way."}, "notes": ["The change that spin–orbit coupling makes to the gap is from HSE06 made self-consistent with it."], "values": {"band_gap_eV": 4.62, "gap_type": "direct", "valence_top_at": "Γ", "conduction_bottom_at": "Γ", "least_direct_gap_eV": 4.62, "band_gap_with_spin_orbit_eV": 4.62, "least_direct_gap_with_spin_orbit_eV": 4.62}, "structure": {"cell": {"a": 9.422, "b": 5.909, "c": 11.027}, "sites": [["K", "4c", 0.1165, 0.25, 0.3405], ["K", "4c", 0.1724, 0.25, 0.6936], ["Sb", "4a", 0, 0, 0], ["P", "4c", 0.3046, 0.25, 0.0104], ["O", "4c", 0.0009, 0.25, 0.1177], ["O", "4c", 0.3286, 0.25, 0.1454], ["O", "4c", 0.4339, 0.25, 0.9305], ["O", "4c", 0.4659, 0.25, 0.6176], ["O", "8d", 0.2114, 0.0351, 0.9727]], "relaxed_in": "r²SCAN", "starting_structure": "a measured one from the Crystallography Open Database"}, "ground_state": {"method": "r²SCAN", "program": "dft", "energy_above_hull_meV_per_atom": 0, "band_gap_eV": 3.52, "band_gap_with_spin_orbit_eV": 3.52, "magnetic_order": "none"}, "run_times": {"this_property": ["HSE06 single point with band energies (40 atoms, 8 k-points, bands at 4 k-points): 31 s on 16 vCPUs (AMD EPYC).", "HSE06 single point (40 atoms, 8 k-points): 19 s on 16 vCPUs (AMD EPYC).", "HSE06+SOC single point (40 atoms, 8 k-points): 1.7 min on 32 vCPUs (AMD EPYC).", "Together these used 67 vCPU-minutes."]}}